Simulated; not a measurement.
{"formula": "EuCdGeSe4", "space_group": "Ama2", "property": "relaxed structure and ground state", "method": {"name": "revPBE+D3", "program": "dft", "in_general": "The crystal is relaxed with density functional theory in a plane-wave PAW code, using revPBE+D3, with spin. That is revPBE, a GGA functional, with the D3(BJ) correction for dispersion forces. DFT starts from a learned potential's guess (PET-MAD or PET-OMat) where that lies near the starting structure, and from the starting structure too where the guess goes far. A few collinear magnetic orders are tried wherever a moment survives, and the relaxation keeps the starting symmetry unless such an order lowers it. All this is at 0 K, for perfectly ordered crystals, without zero-point energy, spin–orbit coupling or a Hubbard U."}, "notes": ["Eu's 4f electrons are in the valence. Functionals often place such levels poorly, and we haven't tested revPBE+D3 on them."], "structure": {"cell": {"a": 10.513, "b": 10.311, "c": 6.676}, "sites": [["Eu", "4a", 0, 0, 0], ["Cd", "4b", 0.25, 0.1796, 0.4411], ["Ge", "4b", 0.25, 0.2838, 0.9843], ["Se", "4b", 0.25, 0.0821, 0.7999], ["Se", "4b", 0.25, 0.4422, 0.7296], ["Se", "8c", 0.0654, 0.2744, 0.1964]], "relaxed_in": "revPBE+D3", "starting_structure": "a measured one from the Crystallography Open Database", "before_relaxation": {"space_group": "Ama2", "cell": {"a": 10.752, "b": 10.627, "c": 6.674}, "sites": [["Eu", "4a", 0, 0, 0], ["Cd", "4b", 0.25, 0.1682, 0.4393], ["Ge", "4b", 0.25, 0.2798, 0.9868], ["Se", "4b", 0.25, 0.0885, 0.8016], ["Se", "4b", 0.25, 0.4365, 0.7431], ["Se", "8c", 0.0749, 0.2696, 0.2008]]}}, "values": {"volume_Å3_per_atom": 25.85, "density_g_per_cm3": 5.99, "formation_energy_eV_per_atom": -0.878, "band_gap_eV": 0.12, "least_direct_gap_eV": 0.15, "magnetic_order": "antiferromagnetic", "net_spin_moment_μB_per_formula_unit": 0.0, "largest_atomic_spin_moment_μB": 6.76}, "measured": ["The calculation began from the structure of COD 7701945 (Xing et al., Dalton Transactions, 2019, doi:10.1039/C9DT03755A)."], "notes_on_the_results": {"notes": ["Relaxed EuCdGeSe₄: space group Ama2, 14 atoms in the primitive cell, 25.85 Å³ per atom, 5.99 g/cm³", "Neighbours: Eu has 8 Se at 3.07 to 3.19 Å. Cd has 5 Se (4 at 2.60 to 2.83 and 1 at 3.32 Å) and 1 Ge at 3.23 Å [2 more Se at 3.76 Å]. Ge has 4 Se (1 at 2.36, 2 at 2.40 and 1 at 2.42 Å) [GeSe₄ tetrahedron, angles 103 to 117°]. Se1 has 1 Ge at 2.42 Å, 1 Cd at 2.60 Å (Ge–Se–Cd 98°) and 2 Eu at 3.07 Å. Se2 has 1 Ge at 2.36 Å, 2 Cd at 2.83 and 3.32 Å and 2 Eu at 3.10 Å. Se3 has 1 Ge at 2.40 Å, 1 Cd at 2.72 Å (Ge–Se–Cd 78°) and 2 Eu at 3.16 and 3.19 Å. The shortest Eu–Ge distance is 3.93 Å.", "Formation energy: −0.878 eV per atom, from bcc Eu (space group Im-3m, antiferromagnetic in revPBE+D3), hcp Cd (space group P6_3/mmc), Ge (space group Fd-3m) and trigonal Se (space group P3_121).", "Magnetism: antiferromagnetic, with no net moment. Spins are opposed in all of the Eu–Eu pairs at 5.26 Å and in none at 6.14 Å. The spins form alternating (100) layers, 5.3 Å apart. The pairs that Se bridges at over 140° are Eu–Se–Eu at 6.14 Å (150°), all parallel. The moments within atomic spheres, whose radii are about 0.4 of each atom's shortest bond and so grow with it, are Eu ±6.76 μB.", "This is the lowest state found from nine collinear starts. On the structure relaxed from parallel spins, rougher runs with fewer k-points give the states these energies in meV per Eu, by the share of Eu–Eu pairs that are opposed: this order (all at 5.26 Å and none at 6.14 Å), −4.8; all at 5.26 Å and half at 6.14 Å, −4.6; none at 5.26 Å and all at 6.14 Å, −4.1; half at 5.26 Å and all at 6.14 Å, −4.0; parallel, 0. With the full k-points, and relaxed only where that promised a gain, this state lies 5.2 meV per Eu below parallel spins. This order promised next to none, so its structure is the one to which the parallel start relaxed. The list leaves out further states, from −3.9 up.", "Band gap (revPBE+D3): 0.12 eV, indirect, from a point near k = (0.5, 0, 0.14) to the zone-boundary point k = (0, 1, 0). The least direct gap is 0.15 eV, at the zone-boundary point k = (0, 1, 0). Here k is in the reciprocal axes of the conventional cell."]}, "run_times": {"this_calculation": ["The learned potential PET-OMat, first guess at the structure, which DFT may not use (14 atoms): 11 s on 4 vCPUs (AMD EPYC).", "revPBE+D3 single point, 4 runs (14 atoms, spin-polarised): from 26 s (32 k-points) to 36 s (144 k-points, light settings) on 4 vCPUs (AMD EPYC), summing to 1.9 min.", "revPBE+D3 single point, 10 runs (spin-polarised): from 13 s (14 atoms, 108 k-points, light settings) to 76 s (28 atoms, 72 k-points, light settings) on 16 vCPUs, summing to 4.7 min.", "revPBE+D3 relaxation (14 atoms, 108 k-points, spin-polarised, 7 steps): 48 s on 16 vCPUs (AMD EPYC).", "revPBE+D3 single point with band energies, 2 runs (14 atoms, 108 k-points, spin-polarised): 34 s (bands at 45 k-points) and 37 s (bands at 114 k-points) on 16 vCPUs.", "s-dftd3, D3 dispersion energies at several volumes (14 atoms): 1 s on 4 vCPUs (Intel Xeon).", "Together these used 1.9 vCPU-hours."]}}